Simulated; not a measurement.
{"formula": "Sc2Ge2O7", "space_group": "C2/m", "property": "point defect", "of": {"defect": "Sc on Ge's site"}, "method": {"name": "r²SCAN supercell at one k-point, searched from several starting structures in PBEsol, corrected for its size, and set against HSE06's band edges", "program": "VASP 6.6.1, with our DFT code for the band edges and the permittivity, and pydefect 0.10.1 for the correction", "known_error": "This sort of defect wasn't checked systematically, but donors' levels deeper than 0.1 eV were 0.4 eV from measured ones on average, and anion vacancies' 0.6 eV; formation energies were 0.5 eV off for Schottky and Frenkel pairs, nearly all in halides, and a like calculation of neutral oxygen vacancies was 0.8 eV off."}, "notes": ["Charges from +3 to −1 were calculated, in a supercell of 66 atoms whose images lie 9.8 Å apart. There, at one mean-value k-point, away from Γ, VASP relaxed 19 defect structures with PBEsol, and then, with r²SCAN, the best at each charge that the defect held. A relaxation stops, often at its first step in the second functional, once it is predicted to gain under 4 meV more in the first or 8 meV in the second, and that gain is counted. One that runs out of steps may have up to 50 meV left. The size correction (after Kumagai and Oba) uses a static permittivity of 12 to 43 by axis.", "The remaining notes are on the crystal's structure and ground state.", "The gap in r²SCAN is typically 20 to 30% too narrow, by our tests."], "caution": "Some of these results are doubtful; see the notes after them.", "values": {"stable_charges": null, "transition_levels": null, "formation_energy_with_fermi_level_at_valence_band_top_eV": null, "formation_energy_with_fermi_level_in_mid_gap_eV": null}, "structure": {"cell": {"a": 6.569, "b": 8.696, "c": 4.921, "beta": 102.68}, "sites": [["Sc", "4g", 0, 0.3093, 0], ["Ge", "4i", 0.2369, 0, 0.4039], ["O", "2c", 0, 0, 0.5], ["O", "4i", 0.4128, 0, 0.7296], ["O", "8j", 0.2382, 0.1669, 0.2046]], "relaxed_in": "r²SCAN", "starting_structure": "a calculated one from the Open Quantum Materials Database"}, "ground_state": {"method": "r²SCAN", "program": "our DFT code", "energy_above_hull_meV_per_atom": 11, "magnetic_order": "none"}, "notes_on_the_results": {"notes": ["The perfect crystal gains by a distortion that a defect or a carrier set off in another calculation, so it is probably unstable at 0 K, and these numbers are for the undistorted form.", "The band edges are HSE06's, by our DFT code, 6.3 eV apart. Aligned by the mean electrostatic potential, HSE06's valence-band top lies 0.78 eV below r²SCAN's, and its conduction-band bottom 0.45 eV above r²SCAN's, whose gap is 5.11 eV with the supercell's settings. Unless it is said below, a deep level stays put while those edges move, so its depth changes by that edge's shift.", "The defect's levels aren't settled, since at a charge of +3 and +2 the whole cell rearranged. Started from the same rearrangement, the perfect supercell gains nothing that matters in PBEsol, so the rearrangement is the defect's own, and reaches too far for this cell.", "The study goes on without counting those runs of the defect, so none of the numbers below is settled. As the Fermi level rises through the gap, the defect's charge goes from +2 to +1, then −1. (+2/+1) lies 0.12 eV above the valence-band top and 6.22 eV below the conduction-band bottom. (+1/−1) lies 1.42 eV above the valence-band top and 4.92 eV below the conduction-band bottom. It takes more than one electron at once (negative U), and there the charge 0 lies 0.33 eV higher. A missing state could only deepen the acceptor level.", "At a charge of −1, it has 5 O at 1.92 to 2.30 Å, where Ge had 4 O at 1.72 to 1.76 Å. At a charge of +1, it has 5 O at 1.91 to 2.11 Å, where Ge had 4 O at 1.72 to 1.76 Å, and one O atom has moved 1.6 Å off its site. At a charge of +2, with three unpaired electrons and 67% of the atoms' spin on five O, it has 5 O at 1.93 to 2.27 Å, where Ge had 4 O at 1.72 to 1.76 Å.", "Formation energy, not settled: 1.11 eV with the Fermi level in mid-gap (1.33 eV at the valence-band top and −2.06 eV at the conduction-band bottom), under the conditions of growth that favour the defect most, with chemical potentials, counted from the elements at 0 K, of −8.10 eV for Sc and −3.25 eV for Ge, in equilibrium with O₂ gas at 1000 K and 1 bar and solid Sc₂GeO₅ from the Materials Project. Under the conditions that favour it least, it costs 0.81 eV more. Where the energy is below zero, the defect would form until it had moved the Fermi level. These energies put the crystal 3 meV per atom above its competing phases of other formulas, which is within the functional's error, so it is taken as level with them, which narrows the chemical potentials' range or fixes them.", "At a charge of 0 the defect can capture an electron from the conduction-band bottom, which frees 5.25 eV. Its luminescence isn't settled, since its levels aren't, so these numbers are only for information. The atoms then move, by 4.4 amu^½ Å in mass-weighted distance, and give 1.18 eV to phonons, so the emission peaks at 4.07 eV. Of that relaxation, 0.47 eV is the correction for the cell's size, mostly for the ions' polarisation beyond it. The motion and its forces are only those within the cell. By the forces that set off that motion, the phonons' mean energy is 62 meV, and so the Huang–Rhys factor is 19. That makes the band 0.64 eV wide at half its height in the cold, and 0.70 eV at 300 K. The two states' parabolas cross 3.5 eV up, which is the classical barrier to capture without light. Any error in HSE06's gap passes into these energies. This capture is at the level (0/−1), 1.08 eV above the valence-band top and 5.25 eV below the conduction-band bottom. That isn't among the levels above, since the state at a charge of 0 misses being stable by 0.33 eV where it comes nearest. In that state, with one unpaired electron and 57% of the atoms' spin on one O, it has 5 O at 1.92 to 2.25 Å, where Ge had 4 O at 1.72 to 1.76 Å.", "At a charge of +3 and +2 at least one starting structure didn't settle, or rearranged the whole cell, and is left out. Where Sc has a partly filled d or f shell, its levels are less sure, since r²SCAN misplaces such a shell. That near the valence-band top, and at so high a charge, (+2/+1) may not lie in the gap at all, given the error of the correction for the cell's size.", "These further numbers aren't settled. States at a charge of +3 and +2 aren't counted, since the whole cell rearranged. If they are counted, then by r²SCAN's own states, at +3, +2, +1, 0 and −1, (+3/+2) lies 0.51 eV above the valence-band top, and (+2/−1) lies 1.42 eV above the valence-band top.", "Each charge's spin was chosen in PBEsol, at a k-point that splits degenerate levels, so a higher one may be the true one. This Sc has no valence electron left to give once the defect's charge is −1, so at +1 the further holes are on the host's atoms, some of which may have formed a new bond. Only the nearest neighbours are listed, so longer bonds may be left out.", "The remaining notes are on the crystal's structure and ground state.", "The crystal lies 11 meV per atom above another structure of this formula, one from the Materials Project in space group Fd-3m."]}, "run_times": {"this_property": ["Our DFT code, r²SCAN single point (11 atoms, 80 k-points): 5 s on 4 vCPUs (AMD EPYC).", "Our DFT code, HSE06 single point with band energies (11 atoms, 48 k-points, bands at 2 k-points): 27 s on 16 vCPUs (AMD EPYC).", "Our DFT code, r²SCAN single point with band energies (11 atoms, 144 k-points, bands at 4 k-points): 7 s on 4 vCPUs (AMD EPYC).", "Our DFT code, r²SCAN DFPT Γ-point phonons, permittivity and Born charges with their ground state (11 atoms, 80 k-points, further k-points of its own for the field's response): 20 s on 16 vCPUs (AMD EPYC).", "pydefect, finite-size charge corrections, 24 runs: 2 to 3 s each on 4 vCPUs, summing to 55 s.", "Its runs, timed or not, include those on the perfect crystal, and any on an element, but not those behind its hull of competing phases."]}}